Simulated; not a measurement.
{"formula": "Ca3Cr3N5", "space_group": "P-1", "property": "band gap", "method": {"name": "HSE06, without phonons or spin–orbit coupling", "program": "dft", "known_error": "In our tests on 44 magnetic insulators of 3d metals, HSE06 missed the measured gap, mostly an edge of absorption, by 0.7 eV on average, and was usually too wide."}, "notes": ["HSE06's band edges were sought on its k-mesh, at points where the ground state's bands lie at or near their edges, and where its own levels pointed to a narrower gap. So a place that symmetry doesn't fix is usually taken from those bands, and is only rough.", "HSE06 can open a false gap in a magnetic chalcogenide, pnictide or intermetallic compound of V, Cr, Fe, Co or Ni that is really a metal, or make a real gap far too wide: in one of our tests three times the measured one.", "Coordinates of k are in the reciprocal axes of the conventional cell.", "The remaining notes are on the crystal's structure and ground state.", "r²SCAN can give a metal moments that are too large, or that the real one lacks, and can choose the wrong order.", "r²SCAN puts the magnetic metals Cr, Fe and Co too low in energy beside many of their compounds, so this crystal's energy above the hull may be too high."], "caution": "The crystal's structure or ground state is in some doubt; see the notes after the results.", "structure": {"cell": {"a": 5.682, "b": 6.9, "c": 8.255, "alpha": 107.7, "beta": 104.54, "gamma": 96.08}, "sites": [["Ca", "2i", 0.1549, 0.1654, 0.2025], ["Ca", "2i", 0.1659, 0.3645, 0.8818], ["Ca", "2i", 0.3153, 0.924, 0.6081], ["Cr", "2i", 0.2063, 0.4594, 0.5674], ["Cr", "2i", 0.3748, 0.6215, 0.2947], ["Cr", "2i", 0.4011, 0.8191, 0.9693], ["N", "2i", 0.1034, 0.5665, 0.3765], ["N", "2i", 0.26, 0.032, 0.9031], ["N", "2i", 0.2595, 0.7252, 0.1085], ["N", "2i", 0.3397, 0.2117, 0.511], ["N", "2i", 0.4632, 0.6073, 0.7939]], "relaxed_in": "r²SCAN", "starting_structure": "a calculated one from the Materials Project"}, "values": {"band_gap_eV": 0.41, "gap_type": "indirect", "valence_top_at": "zone-boundary point k = (0.5, 0, 0)", "conduction_bottom_at": "zone-boundary point k = (0.5, 0.5, −0.5)", "least_direct_gap_eV": 0.69, "least_direct_gap_at": "near k = (0.48, 0.12, −0.51)"}, "ground_state": {"method": "r²SCAN", "program": "dft", "energy_above_hull_meV_per_atom": 110, "band_gap_eV": 0.0, "magnetic_order": "antiferromagnetic"}, "notes_on_the_results": {"notes": ["The remaining notes are on the crystal's structure and ground state.", "Without a U, r²SCAN may turn an insulating nitride with moments into a metal: in our tests HSE06 opened a gap of over 0.3 eV in 12 of 40 such metals."]}, "run_times": {"this_property": ["HSE06 single point with band energies, 4 runs (22 atoms, 60 k-points, spin-polarised): from 2.0 min to 2.3 min (both of those: bands at 7 k-points) on 32 vCPUs (AMD EPYC), summing to 8.7 min.", "PBEsol+U single point, 5 runs (22 atoms, 12 k-points, spin-polarised): 16 to 24 s each on 4 vCPUs (AMD EPYC), summing to 1.7 min.", "PBEsol+U search for the lowest filling of the orbitals (22 atoms, 12 k-points, spin-polarised, light settings): 54 s on 4 vCPUs (AMD EPYC).", "Together these used 4.8 vCPU-hours."]}}